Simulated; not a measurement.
{"formula": "Rb2USCl5", "space_group": "I4mm", "property": "Bader charges", "method": {"name": "r²SCAN+U (U = 1 eV on uranium), with Bader's analysis of the density", "program": "our DFT code", "known_error": "In our tests on over 100 crystals, our DFT code's and VASP's mean charges of an element differed by 0.01 e in the median, and by about 0.3 e at most, in perchlorates, where our DFT code's match a calculation with all the electrons."}, "notes": ["A Bader charge is not an oxidation state: in a salt it's usually smaller, and in an alloy it also counts how the atoms share the space.", "Our own script averages the atoms' charges, and gives any maximum of the density on a bond between two like atoms of a non-metal or metalloid to those atoms.", "The values leave out spin–orbit coupling.", "The remaining notes are on the crystal's structure and ground state.", "The ground state's moments on uranium are the spins alone, without the orbital moments that spin–orbit coupling brings. The real moments on uranium, and their order, may be quite different, or they may vanish.", "In our tests on UO₂, CeO₂ and CeF₃, the gap in r²SCAN+U was about 1 to 3 eV too narrow (against the measured gaps in Chen and Kaltsoyannis, J. Phys. Chem. C 126, 11426, 2022; Lukens et al., Chemical Science, 2023; and Itoh et al., Journal of Luminescence, 2009).", "With spin–orbit coupling a gap in r²SCAN+U is usually too narrow, so it needn't be nearer the real one than the gap without.", "r²SCAN+U can choose the wrong magnetic order, or give one to a crystal that really has none."], "structure": {"cell": {"a": 7.316, "c": 10.515}, "sites": [["Rb", "4b", 0, 0.5, 0], ["U", "2a", 0, 0, 0.2414], ["S", "2a", 0, 0, 0.0136], ["Cl", "2a", 0, 0, 0.4889], ["Cl", "8c", 0.2507, 0.2507, 0.252]], "relaxed_in": "r²SCAN+U (U = 1 eV on uranium)", "starting_structure": "a calculated one from the Alexandria database"}, "values": {"mean_charges_e": {"Rb": 0.89, "U": 2.38, "S": -0.87, "Cl": -0.66}, "mean_basin_volumes_Å3": {"Rb": 29.8, "U": 17.6, "S": 36.1, "Cl": 33.5}}, "ground_state": {"method": "r²SCAN+U", "program": "our DFT code", "energy_above_hull_meV_per_atom": 69, "magnetic_order": "antiferromagnetic"}, "notes_on_the_results": {"notes": ["The remaining notes are on the crystal's structure and ground state.", "The spins lie 7.3 Å or more apart and hardly couple, so they would be paramagnetic at all but the lowest temperatures."]}, "run_times": {"this_property": ["Our DFT code, r²SCAN+U single point with Bader charges (18 atoms, 64 k-points, spin-polarised): 40 s on 16 vCPUs (Intel Xeon)."]}}